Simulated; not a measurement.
{"formula": "C15H16O4", "space_group": "P2_1", "property": "relaxed structure and formation energy", "method": {"name": "r²SCAN+rVV10", "program": "dft", "known_error": "On molecular and organic crystals with hydrogen in our tests, none with a Hubbard U, it put 14 formation energies 0.1 eV per atom below their measured enthalpies, and made volumes 5% too small, on average. Its competing phases and elements may have used any of our builds. Put on one zero, their energies agreed within 0.13 meV per atom in nine of ten, but about one magnetic run in fifty ended in another state."}, "notes": ["The hull is built from a list of measured and predicted phases of these elements, in the same method. Most of those were relaxed by a learned potential and then loosely by DFT, which in a few left the potential's cell as it was.", "The formation energy leaves out zero-point energy, which matters with so much hydrogen.", "The cohesive energy is relative to free atoms, and not to free molecules.", "An organic compound can lie far above the hull and still keep, since its bonds change only over high barriers.", "The groups are judged by their atoms' distances, and leave out bonds to metals.", "A label such as C1 counts that element's sites, in the structure's order.", "The formation energy is relative to graphite, H₂ molecules and O₂ molecules.", "Our list of phases has no other structure of this formula, so none was compared.", "In a crystal of molecules, the gap in r²SCAN+rVV10 was typically 35 to 45% narrower than by G₀W₀ in our tests."], "structure": {"cell": {"a": 4.849, "b": 8.444, "c": 15.434, "beta": 93.68}, "sites": [["C", "2a", 0.013, -0.004, 0.3684], ["C", "2a", 0.0171, 0.3282, 0.1515], ["C", "2a", 0.0305, 1, 0.8253], ["C", "2a", 0.0803, 0.5126, 0.5484], ["C", "2a", 0.0821, 0.117, 0.8953], ["C", "2a", 0.1084, 0.2537, 0.2947], ["C", "2a", 0.1049, 0.3793, 0.686], ["C", "2a", 0.2304, 0.1045, 0.3371], ["C", "2a", 0.2601, 0.426, 0.182], ["C", "2a", 0.2878, 0.4148, 0.5205], ["C", "2a", 0.3134, 0.2819, 0.6586], ["C", "2a", 0.3319, 0.3702, 0.2713], ["C", "2a", 0.3671, 0.3373, 0.9388], ["C", "2a", 0.405, 0.2992, 0.5756], ["C", "2a", 0.4578, 0.9541, 0.1068], ["H", "2a", 0.0276, 0.8124, 0.6609], ["H", "2a", 0.0189, 0.7861, 0.9146], ["H", "2a", -0.0114, 0.6025, 0.5052], ["H", "2a", 0.0338, 0.366, 0.7508], ["H", "2a", 0.1332, 0.0208, 0.7661], ["H", "2a", 0.18, 0.3919, 0.9604], ["H", "2a", 0.3556, 0.0441, 0.2909], ["H", "2a", 0.2815, 0.8953, 0.1335], ["H", "2a", 0.3702, 0.1436, 0.3912], ["H", "2a", 0.362, 0.4291, 0.4562], ["H", "2a", 0.4107, 0.4743, 0.1407], ["H", "2a", 0.406, 0.1932, 0.702], ["H", "2a", 0.3771, 0.0431, 0.0607], ["H", "2a", 0.4213, 0.5136, 0.8408], ["H", "2a", 0.4806, 0.2817, 0.9943], ["H", "2a", 0.4313, 0.7242, 0.4459], ["O", "2a", 0.0433, 0.6254, 0.0391], ["O", "2a", 0.0473, 0.7178, 0.7854], ["O", "2a", 0.2899, 0.2129, 0.8767], ["O", "2a", 0.4694, 0.9068, 0.6814]], "relaxed_in": "r²SCAN+rVV10", "before_relaxation": {"source": "a measured one from the Crystallography Open Database", "space_group": "P2_1", "cell": {"a": 5.013, "b": 8.505, "c": 15.836, "beta": 93.11}, "sites": [["C", "2a", 0.0014, 0, 0.369], ["C", "2a", 0.0091, 0.3258, 0.1521], ["C", "2a", 0.0441, 0.9954, 0.8259], ["C", "2a", 0.088, 0.5258, 0.5505], ["C", "2a", 0.0954, 0.1102, 0.8949], ["C", "2a", 0.0956, 0.2525, 0.2921], ["C", "2a", 0.1097, 0.3785, 0.6791], ["C", "2a", 0.2132, 0.1055, 0.3347], ["C", "2a", 0.2399, 0.4253, 0.1817], ["C", "2a", 0.2871, 0.4314, 0.5198], ["C", "2a", 0.3083, 0.2848, 0.6484], ["C", "2a", 0.3108, 0.3692, 0.2688], ["C", "2a", 0.3646, 0.3317, 0.9357], ["C", "2a", 0.3964, 0.3114, 0.5687], ["C", "2a", 0.4658, 0.9472, 0.1087], ["H", "2a", 0.011, 0.8095, 0.67], ["H", "2a", 0.017, 0.7875, 0.9041], ["H", "2a", 0.023, 0.6055, 0.5166], ["H", "2a", 0.051, 0.3595, 0.7365], ["H", "2a", 0.135, 0.0104, 0.7761], ["H", "2a", 0.199, 0.3795, 0.9553], ["H", "2a", 0.315, 0.0465, 0.2922], ["H", "2a", 0.316, 0.8945, 0.1307], ["H", "2a", 0.339, 0.1439, 0.3803], ["H", "2a", 0.347, 0.4505, 0.4656], ["H", "2a", 0.362, 0.4655, 0.1447], ["H", "2a", 0.386, 0.2045, 0.681], ["H", "2a", 0.414, 0.0255, 0.0678], ["H", "2a", 0.437, 0.4955, 0.8427], ["H", "2a", 0.46, 0.2815, 0.9845], ["H", "2a", 0.465, 0.7505, 0.4536], ["O", "2a", 0.0204, 0.6147, 0.0402], ["O", "2a", 0.051, 0.7141, 0.7861], ["O", "2a", 0.2898, 0.2087, 0.8752], ["O", "2a", 0.4967, 0.9051, 0.6861]]}}, "values": {"formation_energy_eV_per_atom": -0.223, "energy_above_hull_meV_per_atom": 217, "cohesive_energy_eV_per_atom": 4.92, "band_gap_eV": 3.36, "gap_is_direct": true, "least_direct_gap_eV": 3.36, "density_g_per_cm3": 1.37, "volume_Å3_per_atom": 9.01, "magnetic_order": "none", "covalent_groups_of_non_metals_per_formula_unit": {"C15H16O4": 1}, "dimensions_of_bonding": 0, "is_polar": true, "nearest_neighbours_Å": {"C–H": 1.08, "C–O": 1.21, "C–C": 1.39}, "neighbours": {"C1": "3 C (1 at 1.39, 1 at 1.40 and 1 at 1.50 Å)", "C2 and C6": "1 H at 1.08 to 1.10 Å, 1 O at 1.40 to 1.44 Å and 2 C at 1.49 to 1.52 Å", "C3 and C9": "1 H at 1.08 Å and 3 C at 1.47 to 1.54 Å", "C4, C7, C10, C11 and C14": "1 H at 1.08 to 1.09 Å and 2 C at 1.39 to 1.40 Å (C–C–C 120 to 121°)", "C5": "2 O at 1.22 and 1.34 Å (124° apart) and 1 C at 1.47 Å", "C8": "2 H at 1.09 Å (107° apart) and 2 C at 1.50 and 1.52 Å (C–C–C 112°)", "C12": "1 O at 1.21 Å and 2 C at 1.48 and 1.52 Å", "C13": "2 H at 1.09 Å (109° apart), 1 O at 1.45 Å and 1 C at 1.51 Å (O–C–C 107°)", "C15": "3 H at 1.09 Å and 1 C at 1.51 Å", "H1, H2, H3, H4, H5, H6, H7, H8, H9, H10, H11, H12, H13, H14, H15 and H16": "1 C at 1.08 to 1.10 Å", "O1 and O4": "1 C at 1.21 to 1.22 Å", "O2 and O3": "2 C at 1.34 to 1.45 Å (109 to 118° apart)"}, "lowest_mixture_of_other_formulas": [{"formula": "C", "share_of_atoms": 0.371}, {"formula": "H2O", "space_group": "R-3", "share_of_atoms": 0.343, "formation_energy_eV_per_atom": -1.067, "structure_is_from": "the Materials Project"}, {"formula": "CH4", "space_group": "I-43m", "share_of_atoms": 0.286, "formation_energy_eV_per_atom": -0.258, "structure_is_from": "the Materials Project"}], "energy_above_that_mixture_meV_per_atom": 217}, "measured": ["Measured at 298 K: a = 5.013 Å, b = 8.505 Å, c = 15.836 Å and β = 93.11° (Gharpure et al., Organic letters, 2009; COD 1504288). The relaxed volume is 6.5% smaller. In the measured cell, the relaxed fractional coordinates put every atom but H within 0.17 Å of its measured place, and every H within 0.36 Å. A measured place of H is often rough, above all where it was found with X-rays, which hardly see H and put it too near the atom that it is bonded to."], "notes_on_the_results": {"notes": ["DFT reaches this structure both by itself and after a learned potential has taken the relaxation's first steps. No distortion of lower symmetry was looked for, except any that an order of spins or orbitals brings, so the crystal may be unstable against one.", "Its volume ends 6% smaller than in the measured structure from which it began. The calculation leaves out thermal and zero-point expansion.", "The strongest bonds, judged by their lengths, form separate C₁₅H₁₆O₄ groups, and the shortest contact between those is H–H at 2.24 Å. Between atoms other than H it is O–O at 3.12 Å.", "No moments survive from a start with parallel spins.", "The band gap is direct, at the zone-boundary point k = (0.5, 0, −0.5). The valence bands are as high at the zone-boundary point k = (0.5, 0, 0), to within 0.01 eV. Here k is in the reciprocal axes of the conventional cell."]}, "run_times": {"relaxation_and_ground_state": ["The learned potential PET-MAD, first guess at the structure, which DFT may not use (70 atoms): 62 s on 4 vCPUs (AMD EPYC).", "r²SCAN+rVV10 single point, 2 runs (70 atoms, 16 k-points, spin-polarised): 15 to 16 s each on 16 vCPUs (AMD EPYC).", "r²SCAN+rVV10 relaxation, 3 runs (70 atoms): from 19 s (12 k-points, 13 steps) to 55 s (16 k-points, 13 steps) on 16 vCPUs, summing to 97 s.", "r²SCAN+rVV10 single point with band energies, 3 runs (70 atoms, 16 k-points): from 17 s (bands at 31 k-points) to 52 s (bands at 48 k-points) on 16 vCPUs (AMD EPYC), summing to 96 s.", "Together these used 64 vCPU-minutes."]}}